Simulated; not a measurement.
{"film": "amorphous In₂O₃", "defect": "one added H", "method": "Plane-wave PAW DFT in VASP 6.6.1, with the potentials In_d, Ga_d_GW, Zn, O and H, at 450 eV, in a periodic amorphous cell of about 72 metal atoms, made self-consistent at the one k-point (¼, ¼, ¼). Each run begins with a rough one in PBEsol, which in a charged cell gives a BRMIX warning, as it starts from neutral atoms. Every run is a single point at a structure that r²SCAN relaxed in our DFT code, in a cell that a learned potential had quenched. A defect's structure is a minimum from a search about one site. It needn't be the lowest there, nor its charge the stable one. The cell has one defect for about 100 O, and a uniform background cancels any charge. Its O are matched to the perfect film's by the least movement, which also names any vacant site, and a distance from the defect is from the nearest of that site and its H. r²SCAN and LAK are meta-GGAs, and HSE06 is a screened hybrid. A shift is a core electron's binding energy, as XPS sees it, less its element's mean in the perfect cell. An initial-state shift has no hole, and is that of the depth of r²SCAN's 1s level, for the metals too. A shift with the hole comes from the cost in total energy of taking an electron from one atom's O 1s, In 3d, Ga 2p or Zn 2p shell and out of the cell, while the valence electrons relax, without spin, and the atoms and the other core electrons are held. That cost less the 1s level's depth is set against its mean over eight O, or two atoms of that metal, drawn at random from the perfect cell, and the difference is added to the initial-state shift. A defect's cell is aligned with the perfect one on the levels of the half of the atoms that lie furthest from the defect. The atoms described are any hydroxyl's O, the nearest metal to any H on metal and, where electrons are trapped, the nearby metal or pair of metals whose spheres gain most s electrons in r²SCAN. Beside an H, those must also match the metals that hold the electrons in our DFT code. If that leaves no O or no metal, the most changed one is added, which is that within 4 Å whose 1s level the defect moves most, up or down. In, Ga and Zn count as bonded to O within 2.65, 2.35 and 2.5 Å, and to H within 2.45, 2.2 and 2.25, and H to O within 1.3.", "film's_making": "The film is modelled by 7 cubic, periodic and stoichiometric cells of 180 atoms, with no surface and no hydrogen of their own. A learned potential cooled each from a melt, at 30 K/ps from 1,900 to 700 K, at no pressure. Most compositions were cooled more slowly, but those like this one then tend to crystallise. 5 more of this film's cells were dropped for beginning to crystallise. r²SCAN relaxed the cells to zero pressure, though a cube keeps a shear stress of about 1 GPa, and aged them: it put a vacancy (neutral, and +2) or a proton at each O, or a hydride beside each metal atom, relaxed, undid that and relaxed again, and kept any form that was over 0.04 eV lower with no O–O or metal–metal bond. A wider search can still find lower ones. A sputtered or ALD film isn't made so, and its structure may differ.", "known_errors": "An initial-state shift can have the wrong sign beside a defect: in our first 450 or so defects, r²SCAN's hole added 0.4 to 1.0 eV at a hydroxyl, and took 0.3 to 1.0 eV from a metal with trapped electrons, 0.2 ± 0.1 from a hydride's metal and 0.1 ± 0.2 from an O beside a vacancy. Beside a charged defect that was alone, with no free carriers, the shifts would be roughly 0.2 eV higher for each positive charge and lower for each negative one, which can be 100% of them, and that isn't added. The few drawn atoms leave the zero of the shifts with a hole unsure by about 0.04 eV, or 8% of a shift of 0.5 eV. In five defects' cells, a cutoff of 600 eV or four k-points moved r²SCAN's shifts by at most 0.01 eV, or 2% of their mean size. Between gases, such shifts were within about 5% of those of PySCF with all electrons, though each metal had only two or three gases. No larger cell was tried, and no second code has repeated a film.", "lab_check": "Against hydroxyls' measured O 1s shifts in eight crystalline hydroxides and oxyhydroxides, r²SCAN's were 14% (0.16 eV) off on average, mostly too small, which passes our bar of 25%. LAK's and HSE06's were 12% off. In amorphous InGaZnO₄, ZnGa₂O₄ and ZnAl₂O₄, seven separations of O 1s from a metal's line, less the same in that metal's own oxide, were 92% (0.23 eV) off in r²SCAN, which misses that bar, though the sources themselves scatter by 0.1 to 0.3 eV. The shifts of metal–metal bonds in GaSe and InSe had the right sign and were 33% too small, but are too few for a test. No shift at a vacancy or a hydride was checked.", "series": "XPS shifts: added H atoms in amorphous In₂O₃", "cell": {"name": "cell 7, site 129", "atoms_with_no_defect": "In72 O108", "side_Å": 13.59, "film's_density_g/cm³": 6.77}, "charge": "+1", "hydrogen_is": "a hydroxyl", "atoms_within_4_Å_of_the_defect_or_described_below,_by_their_numbers_in_this_cell,_xyz_in_Å": "H 180: 0.00 0.00 0.00; O 116: -0.56 0.79 -0.11; O 76: 1.23 0.03 1.99; O 140: -1.24 -1.81 0.85; In 58: -0.30 1.34 -2.13; In 55: -2.47 0.00 0.65; In 31: 0.13 1.96 1.77; O 115: 1.79 0.65 -2.02; O 129: -1.52 0.64 2.43; In 13: -0.28 -1.28 2.66; O 142: 2.30 -2.03 -0.61; O 147: 1.78 2.72 0.81; In 51: 2.82 -1.31 1.30; O 178: -0.64 -0.69 -3.27; O 85: -3.09 -0.92 -1.17; O 123: 0.43 3.21 -1.62; In 14: 2.37 2.48 -1.17; In 23: -2.24 -2.87 -0.68; O 101: 1.41 -2.63 2.40; O 105: -2.29 1.94 -2.62", "about_this_form": ["A wider search in r²SCAN has since found a lower form at this site and charge."], "atoms": [{"line": "O 1s of atom 116", "is": "a hydroxyl's O", "neighbours_(and_how_many_O_each_metal_has)": "In at 2.11 Å (6 O), In at 2.20 Å (6 O), In at 2.33 Å (6 O); H at 0.974 Å", "from_the_defect_Å": 0.97, "in_the_perfect_film": "In at 2.01 Å (6 O), In at 2.05 Å (6 O), In at 2.11 Å (6 O)", "moved_from_there_Å": 0.5, "initial-state_shift_in_r²SCAN_eV": 1.49, "of_which_the_change_from_the_perfect_film_eV": 2.01, "shift_with_the_hole_eV": {"r²SCAN": 2.38, "LAK": 2.52, "HSE06": 2.4}}, {"line": "In 3d of atom 55", "is": "the most changed metal within 4 Å", "neighbours": "O at 2.11, 2.13, 2.15, 2.19, 2.20 and 2.20 Å; nearest metal In at 3.18 Å", "from_the_defect_Å": 2.55, "in_the_perfect_film": "O at 2.05, 2.14, 2.15, 2.19, 2.23 and 2.25 Å; nearest metal In at 3.18 Å", "moved_from_there_Å": 0.07, "initial-state_shift_in_r²SCAN_eV": 0.14, "of_which_the_change_from_the_perfect_film_eV": 0.45, "shift_with_the_hole_eV": {"r²SCAN": 0.21, "LAK": 0.24, "HSE06": 0.19}}], "other_atoms_within_4_Å": {"columns": "the atom (and its neighbours), its distance from the defect in Å, its initial-state shift in r²SCAN, and the change in that from the perfect film, in eV", "rows": ["O 76 (In4) 2.34 0.02 0.16", "O 140 (In3) 2.36 0.02 0.14", "In 58 (6 O) 2.54 -0.07 0.18", "In 31 (6 O) 2.65 -0.27 0.44", "O 115 (In4) 2.77 -0.01 0.04", "O 129 (In4) 2.94 0.17 0.29", "In 13 (5 O) 2.96 0.44 0.18", "O 142 (In3) 3.12 -0.59 0.04", "O 147 (In3) 3.35 -0.67 0.11", "In 51 (6 O) 3.37 -0.21 0.04", "O 178 (In4) 3.40 -0.07 0.08", "O 85 (In4) 3.43 0.95 0.13", "O 123 (In3) 3.62 -0.53 0.19", "In 14 (5 O) 3.62 -0.15 0.07", "In 23 (5 O) 3.70 0.41 0.06", "O 101 (In4) 3.83 0.50 0.06", "O 105 (In4) 3.98 0.39 0.16"]}, "initial-state_shifts_in_r²SCAN_of_the_cell's_107_O_other_than_a_hydroxyl's": {"mean_change_from_the_perfect_film_of_the_11_within_4_Å_eV": 0.13, "greatest_eV": {"here": 0.95, "at_the_same_sites_in_the_perfect_film": 0.82}, "number_over_+0.8_eV": {"here": 2, "at_the_same_sites_in_the_perfect_film": 1}}, "rough_addition_to_the_shifts_beside_the_defect_if_it_were_alone,_with_no_background_or_free_carriers,_as_a_point_charge_in_the_film's_calculated_static_permittivity_eV": 0.15, "mean_seconds_for_one_hole_on_16_vCPUs,_with_the_last_two_starting_from_r²SCAN's_orbitals": {"the start in PBEsol": 303, "r²SCAN": 421, "LAK": 600, "HSE06": 2578}, "run_times": ["r²SCAN ground state, with core levels and field gradients, in VASP, 2 runs (180 to 181 atoms): 506 to 605 s each on 16 vCPUs (AMD EPYC, Intel Xeon).", "single points with a core hole in r²SCAN, then LAK, then HSE06, in VASP, 2 runs (181 atoms): 2,829 to 4,978 s each on 16 vCPUs (AMD EPYC, Intel Xeon).", "LAK ground state, with core levels and field gradients, in VASP (181 atoms): 1,087 s on 16 vCPUs (AMD EPYC).", "HSE06 ground state, with core levels and field gradients, in VASP (181 atoms): 1,982 s on 16 vCPUs (AMD EPYC)."]}